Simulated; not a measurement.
{"formula": "PuHCl2", "space_group": "R3m", "property": "band gap", "method": {"name": "HSE06, without phonons or spin–orbit coupling", "program": "dft", "known_error": "We have no test on such magnets, and in our tests on four magnetic dioxides of actinides HSE06 missed the measured gap by 0.3 eV on average."}, "notes": ["The least direct gap is taken within one spin.", "Spin–orbit coupling, which is left out, splits the 5f bands of plutonium, and may change this gap markedly.", "HSE06's band edges were sought on its k-mesh, at points where the ground state's bands lie at or near their edges, and where its own levels pointed to a narrower gap. So a place that symmetry doesn't fix is usually taken from those bands, and is only rough.", "HSE06 with spin–orbit coupling isn't set up here for magnets.", "Coordinates of k are in the reciprocal axes of the conventional cell.", "The remaining notes are on the crystal's structure and ground state.", "A partly filled 5f shell has several states in r²SCAN, and a calculation can end in one that is up to 0.1 eV per atom above the lowest, with another gap and another ranking of the magnetic orders.", "r²SCAN puts the filled 5f levels of plutonium too high and the empty ones too low, so the real gap may be much wider than r²SCAN's, as it was by 1.5 to 2 eV in our tests of three dioxides.", "The ground state's two gaps alone don't show whether spin–orbit coupling has inverted the bands.", "r²SCAN+rVV10 can choose the wrong magnetic order, or give one to a crystal that really has none."], "caution": "The crystal's structure or ground state is in some doubt; see the notes after the results.", "values": {"band_gap_eV": 2.98, "gap_type": "indirect", "valence_top_at": "near k = (0.33, 0.33, 0)", "conduction_bottom_at": "zone-boundary point k = (0.5, 0, 0.5)", "least_direct_gap_eV": 3.14, "least_direct_gap_at": "near k = (0.33, 0.33, 0)", "band_gap_with_spin_orbit_eV": null}, "structure": {"cell": {"a": 3.869, "c": 19.351}, "sites": [["Pu", "3a", 0, 0, 0], ["H", "3a", 0, 0, 0.3323], ["Cl", "3a", 0, 0, 0.575], ["Cl", "3a", 0, 0, 0.7582]], "relaxed_in": "r²SCAN+rVV10", "starting_structure": "a calculated one from the Alexandria database"}, "ground_state": {"method": "r²SCAN+rVV10", "program": "dft", "energy_above_hull_meV_per_atom": 0, "band_gap_eV": 0.51, "band_gap_with_spin_orbit_eV": 0.34, "magnetic_order": "ferromagnetic", "kind_of_order_is_decided_in_this_method": false}, "notes_on_the_results": {"notes": ["Both edges belong to the majority spin.", "The remaining notes are on the crystal's structure and ground state.", "The ground state's moments on plutonium are the spins alone, without the orbital moments that spin–orbit coupling brings. The real moments on plutonium, and their order, may be quite different, or they may vanish.", "The magnetic order is undecided, since the lowest states are too close to rank with confidence.", "A distortion to a lower symmetry shifts atoms by up to 0.01 Å, which is averaged out in the structure that is given."]}, "run_times": {"this_property": ["HSE06 single point with band energies, 2 runs (4 atoms, 81 k-points, bands at 6 k-points, spin-polarised): 2.2 to 3.6 min each on 16 vCPUs (Intel Xeon).", "PBEsol+U single point, 3 runs (4 atoms, 36 k-points, spin-polarised): 5 to 19 s each on 4 vCPUs (Intel Xeon), summing to 34 s.", "PBEsol+U search for the lowest filling of the orbitals (4 atoms, 36 k-points, spin-polarised, light settings): 44 s on 4 vCPUs (Intel Xeon).", "Together these used 98 vCPU-minutes."]}}